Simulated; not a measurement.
{"formula": "Ba2Ta2O7", "space_group": "Imma", "property": "spin–orbit splittings at the band edges", "method": {"name": "r²SCAN with spin–orbit coupling", "program": "dft", "known_error": "In our tests on 11 semiconductors with no atom heavier than tellurium, r²SCAN's split-off energies were typically 5% under the measured ones (in Carrier and Wei, arXiv:cond-mat/0403409), while its gaps are usually too narrow, and its spin splittings have had only one test against measurement (Sakano et al., arXiv:1205.3005)."}, "notes": ["The bands, and so the gap, were made self-consistent with spin–orbit coupling, with no atom moved.", "The crystal has an inversion, which with time reversal keeps every level twofold, so no band's spins are split.", "Coordinates of k are in the reciprocal axes of the conventional cell.", "The remaining notes are on the crystal's structure and ground state.", "In a wide-gap oxide of Ti, V, Nb, Ta, Mo or W, the gap in r²SCAN is typically 0 to 15% below the measured edge of absorption, by our tests.", "With spin–orbit coupling a gap in r²SCAN is usually too narrow, so it needn't be nearer the real one than the gap without."], "structure": {"cell": {"a": 7.647, "b": 10.698, "c": 7.971}, "sites": [["Ba", "4a", 0, 0, 0], ["Ba", "4c", 0.25, 0.25, 0.25], ["Ta", "4b", 0, 0, 0.5], ["Ta", "4d", 0.25, 0.25, 0.75], ["O", "4e", 0, 0.25, 0.8358], ["O", "8h", 0, 0.0906, 0.2901], ["O", "16j", 0.1895, 0.1187, 0.5821]], "relaxed_in": "r²SCAN", "starting_structure": "a calculated one from the Materials Project"}, "values": {"r²SCAN_gap_without_the_coupling_eV": 3.48, "r²SCAN_gap_with_the_coupling_eV": 3.35, "valence_top_at": "zone-boundary point k = (0.5, 0, 0.5)", "conduction_bottom_at": "Γ", "valence_spin_splitting_meV": 0, "valence_spin_splitting_coefficient_α_eV_Å": 0, "conduction_spin_splitting_meV": 0, "conduction_spin_splitting_coefficient_α_eV_Å": 0}, "ground_state": {"method": "r²SCAN", "program": "dft", "energy_above_hull_meV_per_atom": 52, "magnetic_order": "none"}, "notes_on_the_results": {"notes": ["Without the coupling, neither edge is a threefold level that lies clear of the other bands, so no split-off energy is given.", "The remaining notes are on the crystal's structure and ground state.", "Another structure of this formula, one from the Materials Project in space group Cmcm, lies 38 meV per atom below the crystal."]}, "run_times": {"this_property": ["r²SCAN+SOC single point with band energies (22 atoms, 3×3×3 k-mesh, with a search for the band edges over many further k-points): 22 s on 16 vCPUs (AMD EPYC)."]}}